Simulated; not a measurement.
{"formula": "CuFe2V3O12", "space_group": "P-1", "property": "relaxed structure and formation energy", "method": {"name": "r²SCAN+U (U = 2.5 eV on Fe and 1 eV on V)", "program": "dft", "known_error": "On oxides and halides with a U in our tests, it missed measured formation enthalpies by 0.03 eV per atom and volumes by 1% on average. Its competing phases and elements may have used any of our builds. Put on one zero, their energies agreed within 0.13 meV per atom in nine of ten, but about one magnetic run in fifty ended in another state."}, "notes": ["A learned potential took the relaxation's first steps, and DFT finished it. No distortion of lower symmetry was looked for, except any that an order of spins or orbitals brings, so the crystal may be unstable against one.", "The hull is built from a list of measured and predicted phases of these elements, in the same method. Most of those were relaxed by a learned potential and then loosely by DFT, which in a few left the potential's cell as it was.", "The energies of the metals with a U, and of O₂, F₂ and Cl₂, each have a shift that is fitted to measured formation enthalpies.", "A label such as Fe1 counts that element's sites, in the structure's order.", "The formation energy is relative to fcc Cu, Fe's fitted energy, V's fitted energy and O₂'s fitted energy.", "r²SCAN binds monovalent Cu in oxides too weakly against divalent Cu and the metal, by about 0.1 eV for each Cu atom in our test against measurement. So it makes Cu₂O unstable against CuO and Cu, though the real one is stable.", "Its gap is called direct or indirect in the zone of the magnetic cell, which is twice as large as the crystal's primitive cell and folds its bands.", "In our tests on oxides, the gap in r²SCAN with a U missed measured ones by 0.5 eV on average, and was about as often too wide as too narrow.", "r²SCAN+U can choose the wrong magnetic order, or give one to a crystal that really has none."], "structure": {"cell": {"a": 6.628, "b": 8.056, "c": 9.735, "alpha": 106.55, "beta": 102.49, "gamma": 102.08}, "sites": [["Cu", "2i", 0.2516, 0.2365, 0.2452], ["Fe", "2i", 0.1209, 0.5678, 0.3901], ["Fe", "2i", 0.4488, 0.2913, 0.9884], ["V", "2i", 0.0905, 0.7767, 0.1109], ["V", "2i", 0.265, 0.8321, 0.7303], ["V", "2i", 0.3826, 0.4044, 0.6682], ["O", "2i", -0.0001, 0.7167, 0.7245], ["O", "2i", 0.0811, 0.6578, 0.2307], ["O", "2i", 0.1609, 0.2803, 0.0139], ["O", "2i", 0.167, 0.4779, 0.5865], ["O", "2i", 0.1629, 0.0005, 0.2135], ["O", "2i", 0.27, 0.7356, 0.0131], ["O", "2i", 0.2621, 0.8029, 0.5531], ["O", "2i", 0.3144, 0.0493, 0.8244], ["O", "2i", 0.3413, 0.1981, 0.5768], ["O", "2i", 0.3686, 0.4812, 0.3521], ["O", "2i", 0.423, 0.4393, 0.8591], ["O", "2i", 0.5, 0.231, 0.1864]], "relaxed_in": "r²SCAN+U (U = 2.5 eV on Fe and 1 eV on V)", "before_relaxation": {"source": "a calculated one from the Materials Project", "space_group": "P-1", "cell": {"a": 6.701, "b": 8.237, "c": 9.987, "alpha": 107.14, "beta": 102.67, "gamma": 102.25}, "sites": [["Cu", "2i", 0.2487, 0.2356, 0.2345], ["Fe", "2i", 0.1225, 0.562, 0.3941], ["Fe", "2i", 0.4522, 0.2946, 0.9846], ["V", "2i", 0.0901, 0.775, 0.1214], ["V", "2i", 0.2708, 0.8323, 0.7353], ["V", "2i", 0.3801, 0.3983, 0.6668], ["O", "2i", 0.0056, 0.7174, 0.7325], ["O", "2i", 0.0745, 0.6625, 0.2436], ["O", "2i", 0.1614, 0.2786, 0.0068], ["O", "2i", 0.1643, 0.4687, 0.5793], ["O", "2i", 0.1779, 0.0032, 0.2185], ["O", "2i", 0.265, 0.7183, 0.0237], ["O", "2i", 0.2725, 0.7947, 0.5587], ["O", "2i", 0.3209, 0.0524, 0.8255], ["O", "2i", 0.3407, 0.1898, 0.5771], ["O", "2i", 0.3681, 0.4819, 0.3476], ["O", "2i", 0.42, 0.4387, 0.8575], ["O", "2i", 0.4997, 0.2308, 0.1758]]}}, "values": {"formation_energy_eV_per_atom": -1.884, "energy_above_hull_meV_per_atom": 48, "band_gap_eV": 0.87, "gap_is_direct": false, "least_direct_gap_eV": 0.88, "density_g_per_cm3": 3.71, "volume_Å3_per_atom": 12.94, "magnetic_order": "antiferromagnetic", "kind_of_order_is_decided_in_this_method": true, "net_moment_μB_per_formula_unit": 0.0, "dimensions_of_bonding": 3, "is_polar": false, "nearest_neighbours_Å": {"V–O": 1.58, "Cu–O": 1.78, "Fe–O": 1.88}, "neighbours": {"Cu": "5 O (4 at 1.78 to 1.86 and 1 at 2.35 Å)", "Fe1 and Fe2": "6 O at 1.88 to 2.21 Å [FeO₆ octahedron, uneven bonds, angles 73 to 104°]", "V1 and V3": "4 O at 1.58 to 1.79 Å [VO₄ tetrahedron, uneven bonds, angles 105 to 114°]", "V2": "4 O at 1.65 to 1.83 Å [VO₄ tetrahedron, uneven bonds, angles 106 to 120°]", "O1, O10 and O12": "1 V at 1.79 to 1.83 Å, 1 Cu at 1.85 to 1.86 Å and 1 Fe at 1.98 to 2.13 Å", "O2, O6, O7 and O8": "1 V at 1.65 to 1.71 Å and 1 Fe at 1.88 to 2.01 Å (V–O–Fe 122 to 168°)", "O3": "1 V at 1.72 Å, 1 Fe at 1.96 Å (V–O–Fe 133°) and 1 Cu at 2.35 Å", "O4": "1 V at 1.78 Å and 2 Fe at 1.94 and 2.21 Å", "O5": "1 V at 1.70 Å and 1 Cu at 1.78 Å (V–O–Cu 155°)", "O9": "1 V at 1.58 Å", "O11": "1 V at 1.75 Å and 2 Fe at 1.97 and 2.12 Å"}, "shortest_distances_of_other_pairs_Å": {"Cu–Fe": 3.04, "Cu–V": 3.12, "Fe–V": 3.19, "Fe–Fe": 3.22, "V–V": 3.6}, "lowest_mixture_of_other_formulas": [{"formula": "Fe2V4O13", "space_group": "P2_1/c", "share_of_atoms": 0.792, "formation_energy_eV_per_atom": -2.169, "structure_is_from": "the Materials Project"}, {"formula": "Cu3O4", "space_group": "P2_1/c", "share_of_atoms": 0.13, "formation_energy_eV_per_atom": -0.753, "structure_is_by_analogy": true}, {"formula": "Fe2O3", "space_group": "R-3c", "share_of_atoms": 0.069, "formation_energy_eV_per_atom": -1.703, "structure_is_from": "the Materials Project"}, {"formula": "O2", "share_of_atoms": 0.009}], "energy_above_that_mixture_meV_per_atom": 48}, "notes_on_the_results": {"notes": ["Through its 5 O, Cu shares edges with 2 Fe, and corners with 5 V. Through its 6 O, each Fe shares edges with 1 Cu and 1 Fe, and corners with 6 V. Through its 4 O, V1 shares corners with 2 Cu and 3 Fe. Through its 4 O, V2 shares corners with 2 Cu and 4 Fe. Through its 4 O, V3 shares corners with 1 Cu and 5 Fe.", "No other structure of this formula was found to lie lower.", "Occupations of the d shells' natural orbitals, out of 1 for each spin, with U = 2.5 eV on Fe and 1 eV on V: Fe1, majority 0.99 × 3, 0.98 × 2 and minority 0.24, 0.22, 0.12, 0.11, 0.10; Fe2, majority 0.99 × 4, 0.98 and minority 0.26, 0.22, 0.11, 0.09, 0.08; V1, majority 0.35, 0.34, 0.33, 0.30 × 2 and minority 0.35, 0.34, 0.32, 0.30, 0.29; V2, majority 0.36, 0.34, 0.31, 0.30, 0.28 and minority 0.36 × 2, 0.31, 0.30, 0.27. Other sites are left out."]}, "run_times": {"relaxation_and_ground_state": ["The learned potential PET-OMat, first guess at the structure, which DFT may not use (36 atoms): 11 s on 4 vCPUs (AMD EPYC).", "r²SCAN+U single point (36 atoms, 36 k-points, spin-polarised): 4 s on one H100 GPU.", "r²SCAN+U single point, 2 runs (36 atoms, 96 k-points, spin-polarised): 42 to 64 s each on 16 vCPUs.", "r²SCAN+U single point (36 atoms, 36 k-points, spin-polarised): 3.3 min on 4 vCPUs (Intel Xeon Platinum 8259CL).", "r²SCAN+U relaxation (36 atoms, 45 k-points, spin-polarised, 7 steps): 2.9 min on 16 vCPUs (Intel Xeon).", "r²SCAN+U single point, 40 runs: from 11 s (36 atoms, 48 k-points, light settings) to 2.3 min (72 atoms, 48 k-points, spin-polarised) on 16 vCPUs, summing to 42 min.", "r²SCAN+U relaxation (72 atoms, 24 k-points, spin-polarised, 6 steps): 1.8 min on 16 vCPUs (Intel Xeon).", "r²SCAN+U single point with band energies, 2 runs (72 atoms, 48 k-points, spin-polarised): 4.0 min (bands at 68 k-points) and 7.7 min (bands at 117 k-points) on 16 vCPUs (Intel Xeon).", "Together these used 16 vCPU-hours and 4 s of an H100."]}}